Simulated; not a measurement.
{"formula": "Cs3B6H12S4Br", "space_group": "P6_3mc", "property": "Seebeck coefficient against doping and temperature", "of": {"carriers": "electrons"}, "method": {"name": "Boltzmann equation at a constant relaxation time, on HSE06's bands with spin–orbit coupling, as our own script fitted them to its levels and r²SCAN's", "program": "The DFT code and BoltzTraP2 26.3.1", "known_error": "In our only tests with gaps over 1 eV in r²SCAN, on three oxides and TiCoSb, whose gaps reach 2.2 eV, it fell short of all 14 measured coefficients, typically by a third."}, "notes": ["BoltzTraP2 interpolated the bands from 18 k-points that symmetry leaves distinct, and misses further points near the edges by about 7 meV.", "Each mass is that of one parabolic band with as many electrons and the same conductivity or Seebeck coefficient.", "The values without an axis are for grains of all orientations side by side.", "While one sign of carrier conducts, the coefficient depends on how the relaxation time changes with energy, and not on its length. The second set of values has scattering in proportion to the density of states, which in doped crystals missed measurements by more, nearly always falling short, and sometimes had the wrong sign.", "Doping only moves the Fermi level in the static crystal's bands, which is crude at 10²¹ per cm³. Phonon drag and polarons are left out, and whether the crystal can be so doped or so heated isn't calculated.", "The remaining notes are on the crystal's structure and ground state.", "The gap in r²SCAN is typically 20 to 30% too narrow, by our tests."], "caution": "Some of these results are doubtful; see the notes after them.", "values": {"net_doping_per_cm3": [1e+18, 1e+19, 1e+20, 1e+21], "seebeck_coefficient_microvolt_per_K": {"300 K": [-488, -302, -171, -82], "600 K": [-676, -480, -294, -144], "900 K": [-750, -552, -357, -177]}, "seebeck_coefficient_with_scattering_by_density_of_states_microvolt_per_K": {"300 K": [-369, -176, -17, -16], "600 K": [-518, -321, -135, -31], "900 K": [-608, -411, -218, -69]}, "seebeck_coefficient_by_axis_microvolt_per_K": {"a": {"300 K": [-500, -315, -184, -82], "600 K": [-685, -488, -301, -143], "900 K": [-752, -554, -358, -174]}, "c": {"300 K": [-450, -260, -118, -84], "600 K": [-634, -438, -258, -148], "900 K": [-740, -543, -351, -192]}}, "conductivity_over_relaxation_time_1e18_per_ohm_m_s": {"300 K": [0.03, 0.28, 2.0, 12], "600 K": [0.015, 0.15, 1.4, 11], "900 K": [0.011, 0.11, 1.1, 9.1]}, "conductivity_over_relaxation_time_by_axis_1e18_per_ohm_m_s": {"a": {"300 K": [0.034, 0.32, 2.4, 16], "600 K": [0.019, 0.19, 1.8, 14], "900 K": [0.014, 0.14, 1.4, 12]}, "c": {"300 K": [0.022, 0.21, 1.2, 3.9], "600 K": [0.0078, 0.076, 0.66, 4.0], "900 K": [0.0049, 0.049, 0.47, 3.8]}}, "fermi_level_above_the_conduction_band_bottom_eV": {"300 K": [-0.08, -0.01, 0.06, 0.17], "600 K": [-0.25, -0.13, -0.01, 0.14], "900 K": [-0.46, -0.29, -0.1, 0.1]}, "conductivity_mass_in_electron_masses": {"300 K": [0.94, 1.0, 1.4, 2.3], "600 K": [1.9, 1.9, 2.0, 2.6], "900 K": [2.6, 2.6, 2.6, 3.1]}, "seebeck_mass_in_electron_masses": {"300 K": [0.96, 1.0, 1.6, 2.9], "600 K": [2.1, 2.1, 2.3, 2.9], "900 K": [2.4, 2.4, 2.5, 2.6]}, "highest_power_factor_over_relaxation_time_1e10_W_per_m_K2_s": {"300 K": 8.2, "600 K": 22, "900 K": 28}, "doping_at_that_power_factor_per_cm3": {"300 K": 8e+20, "600 K": 1e+21, "900 K": 1e+21}, "seebeck_coefficient_at_that_power_factor_microvolt_per_K": {"300 K": -89, "600 K": -144, "900 K": -177}, "with_a_coefficient_of_at_least_100_microvolt_per_K": {"highest_power_factor_over_relaxation_time_1e10_W_per_m_K2_s": {"300 K": 8.1}, "doping_at_that_power_factor_per_cm3": {"300 K": 6e+20}, "seebeck_coefficient_at_that_power_factor_microvolt_per_K": {"300 K": -100}}, "gap_of_these_bands_eV": 5.96}, "structure": {"cell": {"a": 10.479, "c": 8.735}, "sites": [["Cs", "6c", 0.159, 0.841, 0], ["B", "6c", 0.2349, 0.7651, 0.3727], ["B", "6c", 0.432, 0.568, 0.662], ["H", "6c", 0.4297, 0.5703, 0.8003], ["H", "6c", 0.4939, 0.5061, 0.6113], ["H", "12d", 0.1089, 0.4107, 0.329], ["S", "2b", "1/3", "2/3", 0.2904], ["S", "6c", 0.2311, 0.7689, 0.5925], ["Br", "2a", 0, 0, 0.2528]], "relaxed_in": "r²SCAN", "starting_structure": "a calculated one from the Materials Project"}, "ground_state": {"method": "r²SCAN", "program": "dft", "energy_above_hull_meV_per_atom": 0, "magnetic_order": "none"}, "notes_on_the_results": {"notes": ["The bands are r²SCAN's, corrected by a fit to HSE06's own levels at 22 k-points. Near the edges the fit misses a point that is left out of it by about 30 meV, on average.", "The bands have a gap of 5.96 eV, against a gap of 5.39 eV in r²SCAN with spin–orbit coupling.", "Within 0.3 eV of their bottom, the conduction bands have minima at Γ (one valley), at A (one valley, 0.13 eV higher), at A (one valley, 0.18 eV higher) and at A (one valley, shared by 3 bands, 0.22 eV higher). Near the valence band's top the fit misses one of HSE06's own levels by 25 meV. Near the conduction band's bottom the fit misses one of HSE06's own levels by 58 meV, so a valley there may be only the fit's, and the electrons' masses and coefficients may be well off. Valleys with a barrier of under 15 meV between them count as one.", "The highest power factor is sought among the dopings of 10¹⁷ to 10²¹ per cm³ that give the coefficient the carriers' own sign, and leave the Fermi level within 0.5 eV of the gap. At 600 and 900 K it is still rising at one of those limits. At 300 K its coefficient is under 100 μV/K in size, so the carriers' own conduction of heat would leave a poor thermoelectric."]}, "run_times": {"this_property": ["r²SCAN+SOC single point with band energies, 3 runs (52 atoms, 3×3×3 k-mesh): from 47 s (bands at 4 k-points) to 4.8 min (bands at 45 k-points) on 16 vCPUs (Intel Xeon), summing to 6.8 min.", "Gaussian-process model of a hybrid's correction to the bands, 3 runs: 1 s each on 4 vCPUs (AMD EPYC), summing to 3 s.", "HSE06+SOC single point with band energies, 2 runs (52 atoms, 2×2×2 k-mesh, bands at 9 k-points, light settings): 13 min each on 32 vCPUs (Intel Xeon).", "BoltzTraP2, band interpolation and Boltzmann transport (52 atoms, 52 bands, 18 irreducible k-points): 4 s on 4 vCPUs (AMD EPYC).", "BoltzTraP2, band interpolation and search for valleys (52 atoms, 52 bands, 18 irreducible k-points): 2 s on 4 vCPUs (AMD EPYC).", "Together these used 16 vCPU-hours."]}}